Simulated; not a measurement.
{"material": "amorphous Hf₀.₇Y₀.₃O₁.₁₃N₀.₄₈ on monolayer WSe₂", "family": "amorphous insulators on monolayer channels", "design": {"channel": "WSe2", "host": "Hf", "guest": "Y", "share": 0.3, "nitrogen": 0.3}, "what": "band alignment of amorphous Hf₀.₇Y₀.₃O₁.₁₃N₀.₄₈ and monolayer WSe₂, as the mean of 16 stacks", "method": "A stack is periodic, with one perfect trigonal prismatic sheet of 12 formula units between the two faces of a film of the insulator. The film was melted and quenched alone by the learned potential PET-MAD, with every mass set to 25 u, and four hydrogens on each face, which extra anions balance (two H₂O in an oxide). Restraints kept it within 21 Å, the anions apart, and each hydrogen on an anion near its face. That potential, with D3's dispersion, laid the sheet on the film and set the stack's height. Then r²SCAN+rVV10 relaxed its atoms for up to about eight steps at Γ, and r²SCAN at one other k-point lined up the sheet and the film's middle by the potentials at their atoms. The insulator's edges are medians over 6 cells of the glass alone, which PET-MAD quenched and r²SCAN relaxed. They are from PBE0 with 1/ε∞ of exact exchange, in one snapshot of PET-MAD's zero-point and 300 K vibrations. The sheet is cut from the 2H crystal, as r²SCAN+rVV10 relaxes that. Its edges are the free sheet's in HSE06, each moved as spin–orbit coupling moves r²SCAN's. The code is our DFT code, but for the crystal, the spin–orbit shifts and the glass's ε∞, which are VASP's. The optical permittivity is from r²SCAN in VASP.", "check_against_measurements": {"summary": "This method failed its check, against 20 barriers for holes by photoemission on MoS₂ and WS₂ of one or more layers. A change of insulator was 1.31 eV off (root mean square), where 0.5 was allowed and predicting no change gives 1.28. The values were 1.0 eV off, and the worst, one each of TiO₂ and ZnO, 2.5 eV. Three changes of channel on silica were 0.95 eV off, against 0.57. Six conduction edges by internal photoemission were from 0.4 eV too low to 1.4 eV too high. These figures are from before hydrogen was tethered to the anions in the melt. The channel's gap, which the barrier for electrons subtracts, is unchecked, as are the density, the permittivity and the bonds.", "properties": {}}, "caveats": ["The barriers rest on the dipoles of the film's faces, which the potential and the assumed amount of hydrogen set, and the standard errors leave that out. The potential feels no long-range field, and nothing keeps a film unpolarised. So a stack's barriers are for the film's middle, between faces whose own can differ by 2 eV. An insulator that is grown on a sheet may meet it quite differently, and its screening of the sheet's gap isn't included.", "A stack has a gap if r²SCAN gives it over 0.3 eV at its one k-point. The others are averaged in, and the mean is unsound if they are the majority.", "By our own rule, a cell is partly crystallised if its cations' strongest Bragg peak is over half a perfect crystal's. Glassy ones have 0.15 to 0.4 of it, and some lie between.", "The hybrid's gaps of these glasses can miss those of real films by about 2 eV either way. Silica's is 9.9 eV against a measured 8.9 (Afanas'ev and Stesmans, 2000).", "The quick quench leaves defects in some films, such as molecules of water, or silicon with under four anions."], "percent_of_stacks_with_a_gap": 100.0, "channel_gap_ev": 1.763, "values": {"electron_barrier_ev": 1.476, "hole_barrier_ev": 0.987, "insulator_gap_ev": 4.226, "density_g_cm3": 8.188, "optical_permittivity": 4.922}, "standard_errors_of_sampling": {"electron_barrier_ev": 0.107, "hole_barrier_ev": 0.1, "insulator_gap_ev": 0.079, "density_g_cm3": 0.049, "optical_permittivity": 0.045}, "standard_deviation_between_stacks_ev": 0.358, "with_the_glass_edges_from": {"r2scan": {"electron_barrier_ev": 1.148, "hole_barrier_ev": 0.325}, "hse06": {"electron_barrier_ev": 1.419, "hole_barrier_ev": 0.832}, "dielectric_dependent_pbe0_at_rest": {"electron_barrier_ev": 1.621, "hole_barrier_ev": 0.99}}, "partly_crystallised_but_counted_with_the_rest": {"stacks": "1 of 16", "cells_of_the_glass": "1 of 6"}, "estimate_for_four_sheets": {"how": "No such stack was calculated. Four free sheets' edges are placed by the potentials at their outermost sheet's atoms, in the monolayer's line-up. They are from a 6×6 k-mesh, which can widen the gap by about 0.1 eV.", "electron_barrier_ev": 1.592, "hole_barrier_ev": 1.044, "channel_gap_ev": 1.59}, "definitions": "The barrier for holes is the channel's valence edge less the insulator's, and that for electrons is the insulator's conduction edge less the channel's. By our own rule, the glass's valence edge passes over one filled level for every 20 anions, which in oxides usually puts it 0.2 to 0.7 eV under the highest, and with nitrogen can put it further. Its conduction edge passes over up to as many empty levels that are spread over fewer than ten atoms.", "run_times": ["r²SCAN and HSE06 on the channel in our DFT code, 2 runs (3 to 12 atoms): 24 to 45 s each on 16 vCPUs (AMD EPYC, Intel Xeon).", "melt, quench and vibrations of the glass with PET-MAD, 6 runs (104 atoms): 1,529 to 2,790 s each on 4 vCPUs (AMD EPYC).", "r²SCAN relaxation of the glass in our DFT code, 6 runs (104 atoms): 143 to 904 s each on 16 vCPUs (AMD EPYC, Intel Xeon).", "levels of the glass in our DFT code, once with HSE06 and twice with dielectric-dependent PBE0, 6 runs (104 atoms): 432 to 828 s each on 16 vCPUs (AMD EPYC, Intel Xeon).", "melt and quench of the film with PET-MAD, 16 runs (134 atoms): 1,832 to 3,941 s each on 4 vCPUs (AMD EPYC).", "relaxation of the sheet on the film with PET-MAD and D3, 16 runs (170 atoms): 437 to 946 s each on 4 vCPUs (AMD EPYC).", "r²SCAN+rVV10 relaxation of the stack in our DFT code, 16 runs (170 atoms): 100 to 447 s each on 16 vCPUs (AMD EPYC, Intel Xeon)."]}